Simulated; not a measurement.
{"formula": "Ni3IrB2", "space_group": "C2/m", "property": "Mössbauer parameters", "of": {"nucleus": "193Ir"}, "method": {"name": "r²SCAN", "program": "dft", "known_error": "These runs use's own PAW data, which differ from the ground state's."}, "notes": ["Spin–orbit coupling is left out, which can move the gradients at and beside Ir. In our tests it moved some heavy elements' by next to nothing, and Bi's in Bi₂Se₃ by over half."], "caution": "The crystal's structure or ground state is in some doubt; see the notes after the results.", "structure": {"cell": {"a": 11.849, "b": 3.04, "c": 7.261, "beta": 112.28}, "sites": [["Ni", "4i", 0.0777, 0, 0.1969], ["Ni", "4i", 0.2087, 0, 0.577], ["Ni", "4i", 0.2959, 0, 0.9189], ["Ir", "4i", 0.4252, 0, 0.2982], ["B", "4i", 0.1116, 0, 0.9232], ["B", "4i", 0.3862, 0, 0.5834]], "relaxed_in": "r²SCAN", "starting_structure": "a calculated one from the Alexandria database"}, "values": {"sites": {"Ir": {"isomer_shift_mm_per_s": -0.02, "quadrupole_splitting_mm_per_s": 2.8, "Vzz_1e21_V_per_m2": 16.6, "asymmetry": 0.76, "Vzz_axis": "along b"}}}, "ground_state": {"method": "r²SCAN", "program": "dft", "energy_above_hull_meV_per_atom": 48, "magnetic_order": "none"}, "notes_on_the_results": {"notes": ["The parameters are for atoms at rest. Velocities are for the γ ray of 73 keV. The splitting has the sign of eQVzz, for the ground level's tabulated quadrupole moment Q of +751 mb (Stone, IAEA, INDC(NDS)-0833, 2021).", "By Löwdin's projections in the DFT code, Ir's d orbitals hold 7.88 electrons, and dxy + dx²−y² − (dxz + dyz)/2 − dz² is −0.01, with z along the axis of Vzz. These counts move charge from anions to cations, so they compare only between sites with like neighbours, and to about 0.03 electron. A positive imbalance makes Vzz more positive, but uneven p orbitals, which aren't counted, often outweigh it.", "The isomer shift is against Ir metal, from the density at the nucleus by a straight line that is fitted to the measured shifts of 7 sites. So few sites make the known error itself unsure, and five of them are complex ions, which we calculated in salts of our own choice.", "The remaining notes are on the crystal's structure and ground state.", "Started from a learned potential's guess instead, DFT relaxes the crystal into another form, with space group C2/m and 10.15 Å³ per atom, which is 9 meV per atom lower, and which the energy above the hull doesn't count."]}, "run_times": {"this_property": ["r²SCAN single point with electric field gradients (12 atoms, 1,620 k-points): 98 s on 4 vCPUs (Intel Xeon).", "r²SCAN single point with electric field gradients on a coarser k-mesh as a check (12 atoms, 875 k-points): 43 s on 4 vCPUs (Intel Xeon).", "r²SCAN single point (12 atoms, 875 k-points): 26 s on 16 vCPUs (AMD EPYC).", "Together these used 16 vCPU-minutes."]}}